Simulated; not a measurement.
{"formula": "CaAuSb", "space_group": "P6_3/mmc", "property": "surface energy and work function", "of": {"face": "(1 0 -1 2)", "termination": "AuSb, with 2 Ca at 0.48 Å beneath it as cut"}, "method": {"name": "r²SCAN on a slab", "program": "dft", "known_error": "In our r²SCAN tests, work functions were 0.2 eV too low on average and up to 0.7 (37 faces of 16 crystals), and five elements' mean surface energies within 21% of measurement; compounds' are untested."}, "notes": ["The surface stress is rough: in our test on one face of a metal, it went from 0.8 to 1.9 N/m with the mesh and the thickness.", "The cut breaks 11.2 Ca–Au (3.38 Å), 11.2 Ca–Sb (3.38 Å) and 3.7 Au–Sb (2.69 Å) bonds per nm², for the two new faces together.", "The slab is bare and stoichiometric. A learned potential (PET-OMat) chose its cut and starting positions, from which r²SCAN relaxed it, with its middle held. A reconstruction may have been missed, and no other thickness was tried.", "The values leave out spin–orbit coupling.", "The remaining notes are on the crystal's structure and ground state.", "A real form can lie above another if it is made at high pressure or temperature. DFT can also misrank two forms, as r²SCAN puts rutile above anatase, and hcp Co above bcc."], "caution": "Some of these results are doubtful; see the notes after them.", "values": {"surface_energy_J_per_m2": 0.58, "work_function_eV": 3.6, "tensile_surface_stress_averaged_over_directions_N_per_m": 1.0, "outer_atoms_move_out_from_slab_middle_A": {"Au": -0.87, "Sb": 0.1}}, "structure": {"cell": {"a": 4.651, "c": 8.211}, "sites": [["Ca", "2a", 0, 0, 0], ["Au", "2c", "1/3", "2/3", 0.25], ["Sb", "2d", "1/3", "2/3", 0.75]], "relaxed_in": "r²SCAN", "starting_structure": "a measured one from the Crystallography Open Database", "slab": {"atoms": 30, "thickness_A": 14.4, "surface_cell": {"a": 4.65, "b": 11.5, "gamma": 90.0}}}, "ground_state": {"method": "r²SCAN", "program": "dft", "energy_above_hull_meV_per_atom": 6, "magnetic_order": "none"}, "notes_on_the_results": {"notes": ["Relaxing forms new Au–Sb bonds of 2.95 Å in place of severed ones.", "Relaxed in a learned potential, the crystal itself gains a little by distorting, which may have lowered this surface energy by up to 0.04 J/m².", "The remaining notes are on the crystal's structure and ground state.", "Its volume ends 7% larger than in the measured structure from which it began, which is beyond the usual error.", "The crystal lies 6 meV per atom above another structure of this formula, one from OQMD in space group P6_3mc."]}, "run_times": {"this_property": ["The learned potential PET-OMat, first guess at the structure, which DFT may not use (6 atoms): 8 s on 4 vCPUs (Intel Xeon).", "The learned potential PET-OMat, screening and relaxations of candidate slabs, 3 runs (at most 112 atoms): from 25 s (1 face) to 6.4 min (13 faces) on 16 vCPUs (AMD EPYC), summing to 8.1 min.", "r²SCAN relaxation in a fixed cell, 3 runs (cell with vacuum): from 53 s (24 atoms, 40 k-points, 6 steps) to 1.9 min (48 atoms, 16 k-points, 5 steps) on 16 vCPUs (AMD EPYC), summing to 4.0 min.", "r²SCAN single point, 5 runs: from 26 s (12 atoms, 672 k-points) to 97 s (48 atoms, 36 k-points, cell with vacuum) on 16 vCPUs (AMD EPYC), summing to 4.2 min.", "r²SCAN single point (6 atoms, 1,380 k-points): 95 s on 4 vCPUs (AMD EPYC).", "r²SCAN single point with band energies (48 atoms, 36 k-points, bands at 14 k-points, cell with vacuum): 2.7 min on 16 vCPUs (AMD EPYC).", "Together these used 5.2 vCPU-hours.", "These runs were for 3 cuts of its faces together."]}}